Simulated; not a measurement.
{"formula": "La2Pd3InSn4", "space_group": "P-4m2", "property": "electric field gradients and quadrupole couplings", "method": {"name": "r²SCAN", "program": "our DFT code", "known_error": "In our tests on 74 crystals, 83 quadrupole couplings of various elements lay typically 10% from the measured ones, and within 25% four times in five, though small ones can be far off."}, "notes": ["The gradients are for atoms at rest. Vzz is the tensor's principal value of largest size. A coupling is the size of eQVzz/h, for the isotope's tabulated quadrupole moment Q (Stone, IAEA, INDC(NDS)-0833, 2021). A site's number counts its element's sites in the structure's order.", "Spin–orbit coupling is left out, which can move the gradients at and beside In and Sn. In our tests it moved some heavy elements' by next to nothing, and Bi's in Bi₂Se₃ by over half."], "caution": "Some of these results are doubtful; see the notes after them.", "values": {"sites": {"La": {"Vzz_1e21_V_per_m2": 6.64, "asymmetry": 0.37, "isotope": "139La", "quadrupole_coupling_size_MHz": 33.1, "highest_NQR_line_MHz": 6.99}, "Pd1": {"Vzz_1e21_V_per_m2": -3.69, "asymmetry": 0.0, "isotope": "105Pd", "quadrupole_coupling_size_MHz": 58.8, "highest_NQR_line_MHz": 17.6}, "Pd2": {"Vzz_1e21_V_per_m2": -1.49, "asymmetry": 0.49, "isotope": "105Pd", "quadrupole_coupling_size_MHz": 23.8, "highest_NQR_line_MHz": 6.83}, "In": {"Vzz_1e21_V_per_m2": -6.51, "asymmetry": 0.0, "Vzz_axis": "along c", "isotope": "115In", "quadrupole_coupling_size_MHz": 122, "highest_NQR_line_MHz": 20.3}, "Sn1": {"Vzz_1e21_V_per_m2": -14.8, "asymmetry": 0.0}, "Sn2": {"Vzz_1e21_V_per_m2": -14.9, "asymmetry": 0.0}, "Sn3": {"Vzz_1e21_V_per_m2": 5.27, "asymmetry": 0.25}}}, "structure": {"cell": {"a": 4.539, "c": 11.472}, "sites": [["La", "2g", 0, 0.5, 0.2583], ["Pd", "1a", 0, 0, 0], ["Pd", "2g", 0, 0.5, 0.6266], ["In", "1b", 0.5, 0.5, 0], ["Sn", "1c", 0.5, 0.5, 0.5], ["Sn", "1d", 0, 0, 0.5], ["Sn", "2g", 0, 0.5, 0.8532]], "relaxed_in": "r²SCAN", "starting_structure": "a calculated one from the Alexandria database"}, "ground_state": {"method": "r²SCAN", "program": "our DFT code", "energy_above_hull_meV_per_atom": 27, "magnetic_order": "none"}, "notes_on_the_results": {"notes": ["By Löwdin's projections, In's p orbital along the axis of Vzz holds 0.77 electrons, and the two across it 0.71 each on average. These counts move charge from anions to cations, so they compare only between sites with like neighbours, and to about 0.03 electron. In our tests an imbalance of under 0.2 electron followed the gradient poorly.", "The gradient at Pd1 and Pd2 is what is left of large parts that cancel. In our repeats of gradients over 0.3 × 10²¹ V/m² that passed our other checks, our DFT code's and VASP's sizes differed by over a quarter at 3 of 36 sites of Pd and 12 of 55 of Pt.", "At La, Pd1, Pd2, Sn1, Sn2 and Sn3, a coarser mesh of k-points may change the gradient by up to a quarter, or by 0.04 × 10²¹ V/m² where it is small."]}, "run_times": {"this_property": ["Our DFT code, r²SCAN single point with electric field gradients (10 atoms, 1,620 k-points): 29 s on 16 vCPUs (AMD EPYC).", "Our DFT code, r²SCAN single point with electric field gradients (10 atoms, 784 k-points): 58 s on 4 vCPUs (AMD EPYC).", "Our DFT code, r²SCAN single point (10 atoms, 384 k-points): 48 s on 4 vCPUs (AMD EPYC).", "Together these used 15 vCPU-minutes."]}}